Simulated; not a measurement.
{"subject": "A step of wet etching: the Si–C bond of Si(CH₂SiH₃)(OH)₂–CH₂SiH₃, attacked in water by OH⁻, with 3 further water molecules", "context": "The cluster is a free molecule that stands for one site of SiC or SiCO, with no lattice to hold it. The etchant is met in TMAH, KOH and ammonia baths. Clusters and etchants are crossed systematically, so this needn't be a workable etch, and one step's rate isn't a film's etch rate.", "cluster_smiles": "O[Si:1](O)(C[SiH3])[CH2:2][SiH3]", "etchant_smiles": "[OH-:3]", "numbered_atoms": "1 is the centre, 2 leaves it, and 3 or an atom like it attacks. Protons on N, O, S and halogens are free to move, so the names are of the starting forms.", "total_charge": -1, "method": {"search": "A learned potential (OrbMol-v2), with a correction for the solvent that we fitted to DFT, searched at random for the complexes, intermediates and saddles, with protons passing directly or by way of the other molecules. It kept only paths on which the named etchant breaks the named bond, though a water may bind the centre too, and which leave the cluster's other bonds whole. So an attack by another of the molecules, on another bond or on a capping group may be faster. Most of that search ran on a quicker network that we taught to copy the potential, which then refined the lowest. All structures are closed shells, so no path by way of radicals, or of the solid's own electrons and holes, was searched.", "structures_and_vibrations": "B3LYP-D4 in PySCF, in a C-PCM continuum of water with SMD's radii (but at least 2 Å for metals), then converged the lowest candidates, followed each saddle downhill to both its ends by relaxations in short steps, and gave the vibrations, by differences of its forces. Its basis is def2-SVP on H to F, and def2-TZVP on heavier atoms without the main groups' f functions, with diffuse functions on N, chalcogens and halogens. Every structure, vibration and energy here is from DFT or beyond. ", "energies": "Final energies are single points by PySCF, in the def2-TZVPD basis with density fitting, in SMD's continuum of water at 25 °C, with SMD18's radii for Br and I and at least 2 Å for each metal. Elements past Kr have def2's scalar-relativistic core potentials, and there is no other relativity, no spin–orbit coupling and no counterpoise correction. The second continuum is C-PCM, with 1.2 times the van der Waals radii (1.32 Å for H, and at least 2.4 Å for metals) and no surface tensions. The values in a vacuum are on the same structures. There most ions with two or more negative charges don't bind their last electrons, which only the basis holds in. CCSD(T) is a composite estimate of its basis limit in a vacuum, with ωB97M-V's solvation energy added: Hartree–Fock in quadruple zeta, MP2's correlation extrapolated from triple and quadruple zeta (both by PySCF), and Psi4's DLPNO-CCSD(T) less its local MP2 in triple zeta, with its normal cut-offs, but for a tight one on pairs and looser ones on triples. The bases are jun-cc-pV(n+d)Z for H, B to F and Al to Cl, cc-pwCVnZ for the d block, and aug-cc-pwCVnZ less its highest diffuse shell for the heavier p block, with core potentials from Cu on. The d block's outer cores and the heavier p block's d shells are correlated, and other cores are frozen. On 14 small reactions of ours, the local approximation was 0.014 eV (0.6% of their mean size) from canonical CCSD(T) on average, and at most 0.04 eV (3%), and bound every complex a little too weakly.", "charges_and_bond_orders": "Charges, Wiberg's bond orders (both in intrinsic atomic orbitals) and frontier levels are ωB97M-V's in SMD. Atoms are numbered by their lines in that point's own structure, and angles are in degrees.", "free_energies": "A free energy adds to each method's energy the zero-point and thermal terms of a rigid rotor and harmonic oscillator, with Grimme's free-rotor entropy for soft modes, at 1 mol/L. Each state is the lowest arrangement that was found for it, with no symmetry number or entropy of conformers, so values are for one bond. Changes of conformer and of hydrogen bonds, the moves of protons away from an intermediate's centre or within the reactants' and products' complexes, and a metal's uptake of water are all taken to be fast.", "barriers_and_rates": "The barrier is the largest rise in free energy along the path, from the separate reactants, their complex, or any intermediate that is reached before that rise's top. B3LYP-D4, with estimated thermal terms, judges which minima off the path are so reached. But where such a minimum seemed deep enough to raise the barrier, and its way in lay within about 30 kJ/mol of that top, ωB97M-V at 25 °C settles it for all methods. Every method's barrier is along the path that is lowest by ωB97M-V, which needn't be its own lowest. Rates are Eyring's, with no tunnelling or recrossing. The continuum is that of pure water at 25 °C at every temperature, which is a rough stand-in for a hot or concentrated bath, and its own entropy is counted in the energy. Bringing molecules together costs a gas's entropy here, so a barrier from the separate reactants probably grows too fast with temperature, by roughly 15 kJ/mol in 100 K, and these rates give no reliable activation energy."}, "known_errors": "These calculations missed their check against measurements, in every method. On 31 measured rates of molecules in water, ωB97M-V's barriers are 13 kJ/mol (17%) off on average, which is over a hundredfold in rate. It orders 49 of 53 clearly different pairs of molecules' rates rightly, but its differences are about as far off as the measured ones are large. Against 19 etch rates of Si, Ge and their compounds, each taken as one site's barrier, it's 27 kJ/mol (30%) off, and orders only 16 of 21 clear pairs rightly, so it doesn't predict selectivities. Its 22 activation energies are 30 kJ/mol (51%) too low on average. No molecule tested an oxidation, fluoride's attack on Si, or any bond of Si or Ge but Si–O, and nothing tested HfO₂, ZrO₂, a low-k film or any III–V compound but AlN. Water's own path also runs in such a bath, so a barrier above water's doesn't mean that this etchant slows the step. In our own tests, three new searches in place of the one, with an earlier and less thorough way of following them up, moved 102 barriers by 4 kJ/mol (6%) on average, 13 of them by over 10, and by at most 26. Converging and vibrating the structures again in a triple-zeta basis on every atom moved 21 smaller cases' barriers by 1.2 kJ/mol (1.4%) on average, and by at most 4. The forces leave out the grid's response. Adding it, on a finer grid, moved 34 structures' free energies by 0.3 kJ/mol on average (0.4% of a typical barrier), and by at most 3.", "separate_reactants": {"about": "The zero of every level is the cluster alone at 1 mol/L, and the etchant together with its waters at 1 mol/L, each in the continuum.", "cluster": {"centre": "Si2", "centre's_charge": 1.73, "centre's_neighbours": [{"atoms": "Si2–C6", "group": "CH₂(Si), which leaves", "length_ang": 1.855, "bond_order": 0.8, "charge": -1.12}, {"atoms": "Si2–O1", "group": "OH", "length_ang": 1.662, "bond_order": 0.74, "charge": -0.91, "hydrogen_bonds_accepted": 0, "angle_from_the_leaving_atom": 105}, {"atoms": "Si2–O3", "group": "OH", "length_ang": 1.662, "bond_order": 0.75, "charge": -0.91, "hydrogen_bonds_accepted": 0, "angle_from_the_leaving_atom": 111}, {"atoms": "Si2–C4", "group": "CH₂(Si)", "length_ang": 1.855, "bond_order": 0.79, "charge": -1.13, "angle_from_the_leaving_atom": 114}], "highest_filled_eV": -10.302, "lowest_empty_eV": 0.844}, "etchant_with_its_waters": {"molecules": "OH⁻ + 3 H₂O", "highest_filled_eV": -9.85}}, "mechanism": "associative: the centre takes a new group, and the bond breaks afterwards", "lowest_path_found": [{"point": "the reactants' complex", "molecules": "Si₃C₂H₁₁O₂⁻ + 4 H₂O", "free_energy_at_25_C_kJ_per_mol": {"ωB97M-V": -8.9, "PBE0-D3(BJ)": -11.1, "r²SCAN-D4": -13.4, "LC-ωPBE-D3(BJ)": -6.2, "CCSD(T)": -9.1, "ωB97M-V in C-PCM": -7.8}, "energy_without_thermal_terms_by_ωB97M-V_kJ_per_mol": -78.3, "centre": "Si2", "centre's_charge": 1.68, "centre's_neighbours": [{"atoms": "Si2–C6", "group": "CH₂(Si), which leaves", "length_ang": 1.876, "bond_order": 0.76, "charge": -1.11}, {"atoms": "Si2–O1", "group": "O", "length_ang": 1.613, "bond_order": 0.89, "charge": -1.02, "hydrogen_bonds_accepted": 3, "angle_from_the_leaving_atom": 112}, {"atoms": "Si2–O3", "group": "OH", "length_ang": 1.673, "bond_order": 0.73, "charge": -0.94, "hydrogen_bonds_accepted": 0, "angle_from_the_leaving_atom": 104}, {"atoms": "Si2–C4", "group": "CH₂(Si)", "length_ang": 1.881, "bond_order": 0.73, "charge": -1.13, "angle_from_the_leaving_atom": 109}]}, {"point": "saddle 1", "what": "Between the two ends of its descents, Si2–O10 forms.", "unstable_mode_per_cm": "160i", "that_mode_mostly_changes": ["Si2–O10"], "free_energy_at_25_C_kJ_per_mol": {"ωB97M-V": 54.7, "PBE0-D3(BJ)": 62.2, "r²SCAN-D4": 52.7, "LC-ωPBE-D3(BJ)": 64.3, "CCSD(T)": 58.6, "ωB97M-V in C-PCM": 52.1}, "energy_without_thermal_terms_by_ωB97M-V_kJ_per_mol": -21.2, "centre": "Si2", "centre's_charge": 1.67, "centre's_neighbours": [{"atoms": "Si2–C6", "group": "CH₂(Si), which leaves", "length_ang": 1.887, "bond_order": 0.75, "charge": -1.1}, {"atoms": "Si2–O1", "group": "OH", "length_ang": 1.688, "bond_order": 0.7, "charge": -0.91, "hydrogen_bonds_accepted": 0, "angle_from_the_leaving_atom": 118}, {"atoms": "Si2–O3", "group": "OH", "length_ang": 1.68, "bond_order": 0.72, "charge": -0.9, "hydrogen_bonds_accepted": 0, "angle_from_the_leaving_atom": 118}, {"atoms": "Si2–C4", "group": "CH₂(Si)", "length_ang": 1.912, "bond_order": 0.7, "charge": -1.1, "angle_from_the_leaving_atom": 100}, {"atoms": "Si2–O10", "group": "OH", "length_ang": 2.227, "bond_order": 0.27, "charge": -0.88, "hydrogen_bonds_accepted": 2, "angle_from_the_leaving_atom": 85}]}, {"point": "intermediate 1", "what": "an adduct", "molecules": "Si₃C₂H₁₃O₃⁻ + 3 H₂O", "free_energy_at_25_C_kJ_per_mol": {"ωB97M-V": 39.4, "PBE0-D3(BJ)": 46.8, "r²SCAN-D4": 41.9, "LC-ωPBE-D3(BJ)": 46.3, "CCSD(T)": 41.1, "ωB97M-V in C-PCM": 38.3}, "energy_without_thermal_terms_by_ωB97M-V_kJ_per_mol": -38.4, "centre": "Si2", "centre's_charge": 1.65, "centre's_neighbours": [{"atoms": "Si2–C6", "group": "CH₂(Si), which leaves", "length_ang": 1.894, "bond_order": 0.76, "charge": -1.08}, {"atoms": "Si2–O1", "group": "OH", "length_ang": 1.82, "bond_order": 0.51, "charge": -0.9, "hydrogen_bonds_accepted": 1, "angle_from_the_leaving_atom": 89}, {"atoms": "Si2–O3", "group": "OH", "length_ang": 1.725, "bond_order": 0.66, "charge": -0.87, "hydrogen_bonds_accepted": 1, "angle_from_the_leaving_atom": 122}, {"atoms": "Si2–C4", "group": "CH₂(Si)", "length_ang": 1.905, "bond_order": 0.74, "charge": -1.1, "angle_from_the_leaving_atom": 121}, {"atoms": "Si2–O9", "group": "OH", "length_ang": 1.845, "bond_order": 0.5, "charge": -0.91, "hydrogen_bonds_accepted": 1, "angle_from_the_leaving_atom": 90}]}, {"point": "saddle 2", "what": "Between the two ends of its descents, Si2–C6 breaks and H12 moves from O1 to C6.", "unstable_mode_per_cm": "221i", "that_mode_mostly_changes": ["Si2–C6", "C6–H12"], "free_energy_at_25_C_kJ_per_mol": {"ωB97M-V": 101.9, "PBE0-D3(BJ)": 106.6, "r²SCAN-D4": 101.0, "LC-ωPBE-D3(BJ)": 121.1, "CCSD(T)": 104.1, "ωB97M-V in C-PCM": 91.5}, "energy_without_thermal_terms_by_ωB97M-V_kJ_per_mol": 28.6, "centre": "Si2", "centre's_charge": 1.77, "centre's_neighbours": [{"atoms": "Si2–C6", "group": "CH₂(Si), which leaves", "length_ang": 2.734, "bond_order": 0.2, "charge": -1.23}, {"atoms": "Si2–O1", "group": "OH", "length_ang": 1.68, "bond_order": 0.7, "charge": -0.88, "hydrogen_bonds_accepted": 1, "angle_from_the_leaving_atom": 78}, {"atoms": "Si2–O3", "group": "OH", "length_ang": 1.675, "bond_order": 0.71, "charge": -0.95, "hydrogen_bonds_accepted": 0, "angle_from_the_leaving_atom": 175}, {"atoms": "Si2–C4", "group": "CH₂(Si)", "length_ang": 1.863, "bond_order": 0.77, "charge": -1.1, "angle_from_the_leaving_atom": 85}, {"atoms": "Si2–O8", "group": "OH", "length_ang": 1.683, "bond_order": 0.68, "charge": -0.88, "hydrogen_bonds_accepted": 1, "angle_from_the_leaving_atom": 77}], "other_changing_bonds": [{"atoms": "C6–H12", "length_ang": 2.175, "bond_order": 0.04}]}, {"point": "the products' complex", "molecules": "Si₂CH₇O₃⁻ + SiCH₆ + 3 H₂O", "free_energy_at_25_C_kJ_per_mol": {"ωB97M-V": -89.0, "PBE0-D3(BJ)": -80.6, "r²SCAN-D4": -93.2, "LC-ωPBE-D3(BJ)": -79.9, "CCSD(T)": -87.2, "ωB97M-V in C-PCM": -88.2}, "energy_without_thermal_terms_by_ωB97M-V_kJ_per_mol": -153.7, "centre": "Si2", "centre's_charge": 1.78, "centre's_neighbours": [{"atoms": "Si2–C6", "group": "CH₃(Si), which leaves", "length_ang": 4.088, "bond_order": 0, "charge": -0.88}, {"atoms": "Si2–O1", "group": "O", "length_ang": 1.595, "bond_order": 0.96, "charge": -1.08, "hydrogen_bonds_accepted": 2}, {"atoms": "Si2–O3", "group": "OH", "length_ang": 1.664, "bond_order": 0.71, "charge": -0.95, "hydrogen_bonds_accepted": 0}, {"atoms": "Si2–C4", "group": "CH₂(Si)", "length_ang": 1.869, "bond_order": 0.72, "charge": -1.13}, {"atoms": "Si2–O8", "group": "OH", "length_ang": 1.679, "bond_order": 0.69, "charge": -0.93, "hydrogen_bonds_accepted": 0}]}], "barrier": {"at_25_C_kJ_per_mol": {"ωB97M-V": 110.8, "PBE0-D3(BJ)": 117.7, "r²SCAN-D4": 114.4, "LC-ωPBE-D3(BJ)": 127.3, "CCSD(T)": 113.2, "ωB97M-V in C-PCM": 99.3}, "range_over_the_methods_kJ_per_mol": 28.0, "that_range_as_percent_of_ωB97M-V's_barrier": 25, "by_ωB97M-V_it_runs": "from the reactants' complex to saddle 2", "its_parts_by_ωB97M-V_kJ_per_mol": {"energy_in_a_vacuum": 55.9, "the_continuum": 51.1, "zero_point_energy": 0.1, "thermal_enthalpy": -3.6, "minus_T_times_entropy": 7.4}, "the_same_rise_by_the_structures'_B3LYP-D4_kJ_per_mol": 135.4}, "rates": [{"celsius": 25, "barrier_by_ωB97M-V_kJ_per_mol": 110.8, "log10_of_the_rate_per_second_with_1_mol_per_L_of_etchant": {"ωB97M-V": -6.6, "PBE0-D3(BJ)": -7.8, "r²SCAN-D4": -7.3, "LC-ωPBE-D3(BJ)": -9.5, "CCSD(T)": -7.0, "ωB97M-V in C-PCM": -4.6}, "log10_of_the_dilute_rate_constant_from_the_separate_reactants_by_ωB97M-V_L_per_mol_s": -5.1}, {"celsius": 80, "barrier_by_ωB97M-V_kJ_per_mol": 113.1, "log10_of_the_rate_per_second_with_1_mol_per_L_of_etchant": {"ωB97M-V": -3.9, "PBE0-D3(BJ)": -4.7, "r²SCAN-D4": -4.2, "LC-ωPBE-D3(BJ)": -6.7, "CCSD(T)": -4.2, "ωB97M-V in C-PCM": -2.3}}], "net_reaction": {"about": "That bond's reaction with the neutral reagent, between separate molecules in the continuum with no explicit water, each at 1 mol/L but for water, which is pure. Against eight measured equilibria, ωB97M-V's net reactions are 28 kJ/mol (109%) too favourable for the four in which HF replaces a borate's OH, and 6 (47%) off on average for the rest.", "smiles": "O + O[Si](O)(C[SiH3])C[SiH3] >> C[SiH3] + O[Si](O)(O)C[SiH3]", "free_energy_at_25_C_kJ_per_mol": {"ωB97M-V": -98.0, "PBE0-D3(BJ)": -90.9, "r²SCAN-D4": -101.5, "LC-ωPBE-D3(BJ)": -90.5, "CCSD(T)": -97.0, "ωB97M-V in C-PCM": -104.5}, "energy_without_thermal_terms_by_ωB97M-V_kJ_per_mol": -82.6}, "other_saddles_or_held_points": {"about": "These are the structures' own B3LYP-D4 energies, with no thermal terms, above the reactants' complex. None is on the paths above.", "list": [{"between": ["the products' complex", "an intermediate with the bond broken and a new group on the centre"], "is_a_saddle": true, "energy_kJ_per_mol": 99.6, "changing_bonds_ang": ["C–H 1.59", "O–H 1.12"]}]}, "starts_in_the_search": 8381, "series": ["Si(OH)–CH₂SiH₃, with OH or CH₂SiH₃ on the centre, in which what changes is the number of CH₂SiH₃ groups on the centre", "Si(CH₂SiH₃)(OH)₂–CH₂SiH₃ with each etchant"], "structures_ang": {"the separate cluster": ["O 1.042 0.688 -1.441", "Si 0.174 0.685 -0.023", "O -0.457 2.194 0.269", "C -1.299 -0.437 -0.143", "Si -2.677 0.090 -1.296", "C 1.397 0.197 1.283", "Si 2.292 -1.432 1.056", "H 0.579 0.899 -2.266", "H 0.158 2.925 0.436", "H -0.941 -1.431 -0.462", "H -1.728 -0.563 0.868", "H -3.661 -1.008 -1.486", "H -3.403 1.269 -0.760", "H -2.137 0.452 -2.635", "H 2.158 0.995 1.364", "H 0.865 0.164 2.250", "H 3.185 -1.392 -0.131", "H 1.329 -2.549 0.870", "H 3.127 -1.745 2.246"], "the reactants' complex": ["O -0.558 -0.730 0.375", "Si -0.322 0.838 0.077", "O -1.491 1.460 -0.946", "C 1.366 1.120 -0.704", "Si 1.796 0.118 -2.217", "C -0.456 1.883 1.628", "Si 0.591 1.355 3.079", "O 1.512 -2.175 1.159", "O -1.302 -2.291 -1.570", "O -2.131 -0.197 -3.089", "O -2.251 -1.469 2.254", "H -1.465 -0.042 -3.777", "H -1.717 0.919 -1.739", "H 2.137 0.902 0.058", "H 1.466 2.191 -0.957", "H 3.143 0.477 -2.745", "H 1.819 -1.339 -1.919", "H 0.825 0.336 -3.322", "H -1.511 1.883 1.959", "H -0.200 2.929 1.378", "H 0.170 0.026 3.598", "H 2.030 1.260 2.713", "H 0.490 2.320 4.209", "H 2.044 -2.303 0.360", "H -0.986 -1.704 -0.805", "H -0.498 -2.702 -1.921", "H -1.828 -1.023 -2.628", "H 0.737 -1.611 0.854", "H -1.808 -1.262 3.090", "H -1.602 -1.170 1.545"], "saddle 1": ["O -0.791 1.498 0.734", "Si 0.425 0.482 0.151", "O 0.372 -0.021 -1.451", "C 1.730 1.858 -0.098", "Si 1.260 3.332 -1.127", "C 1.321 -0.616 1.396", "Si 0.872 -0.267 3.171", "O -1.737 -2.390 -3.000", "O -3.110 -0.515 -1.402", "O -1.214 -1.018 0.309", "O -0.453 -3.308 -0.667", "H -1.614 1.013 0.889", "H -0.236 -0.752 -1.627", "H 2.629 1.399 -0.546", "H 2.038 2.232 0.896", "H 0.702 2.949 -2.455", "H 2.424 4.223 -1.410", "H 0.240 4.184 -0.456", "H 1.124 -1.682 1.203", "H 2.407 -0.452 1.295", "H 1.647 -1.116 4.119", "H -0.570 -0.531 3.429", "H 1.141 1.151 3.534", "H -1.239 -2.804 -2.260", "H -2.408 -0.672 -0.684", "H -2.982 0.403 -1.683", "H -2.276 -1.703 -2.547", "H -1.494 -1.166 1.224", "H 0.514 -3.285 -0.706", "H -0.721 -2.428 -0.230"], "intermediate 1": ["O 1.353 -0.889 0.410", "Si -0.311 -0.205 0.135", "O -0.926 -1.803 0.351", "C -0.198 0.895 1.686", "Si -0.770 0.053 3.245", "C 0.253 0.423 -1.560", "Si 1.264 1.987 -1.510", "O 2.666 -2.361 -1.345", "O -2.025 0.372 -0.231", "O 0.207 -3.765 -1.250", "O -2.498 2.849 -1.113", "H 1.450 -1.327 1.268", "H -0.221 -3.092 -0.669", "H 0.844 1.213 1.854", "H -0.807 1.807 1.565", "H -0.669 0.941 4.438", "H 0.040 -1.161 3.539", "H -2.193 -0.375 3.143", "H 0.887 -0.341 -2.040", "H -0.607 0.605 -2.223", "H 1.639 2.446 -2.878", "H 0.523 3.111 -0.873", "H 2.530 1.813 -0.750", "H 2.188 -1.761 -0.693", "H -2.616 0.322 0.535", "H -1.884 -1.837 0.216", "H 1.100 -3.388 -1.400", "H 2.766 -1.827 -2.147", "H -2.283 1.928 -0.783", "H -1.703 3.367 -0.918"], "saddle 2": ["O -1.526 0.163 0.516", "Si -0.207 0.207 -0.523", "O -0.904 -0.397 -1.921", "C 0.401 1.854 -1.148", "Si 2.144 1.867 -1.823", "C 0.911 0.973 1.851", "Si 0.248 2.437 2.695", "O 0.943 -0.991 -0.250", "O -3.201 -1.995 0.634", "O 0.568 -3.645 -0.755", "O -1.980 -2.981 -1.663", "H -1.143 0.436 1.376", "H -1.294 -1.299 -1.873", "H -0.267 2.171 -1.969", "H 0.343 2.619 -0.360", "H 3.147 1.547 -0.774", "H 2.487 3.206 -2.375", "H 2.307 0.878 -2.922", "H 1.893 1.200 1.399", "H 1.044 0.129 2.558", "H 0.040 3.579 1.746", "H 1.002 3.085 3.834", "H -1.100 2.168 3.297", "H 1.377 -0.821 0.604", "H -2.986 -2.492 1.438", "H -2.605 -1.206 0.653", "H 1.174 -3.903 -1.466", "H 0.764 -2.691 -0.583", "H -1.117 -3.344 -1.359", "H -2.461 -2.753 -0.834"], "the products' complex": ["O -1.451 -1.492 0.092", "Si -1.607 0.002 0.627", "O -1.338 1.137 -0.561", "C -0.501 0.402 2.080", "Si -0.481 2.157 2.713", "C 2.147 -0.523 -0.903", "Si 2.557 1.272 -0.584", "O -3.142 0.327 1.225", "O -0.580 0.331 -3.087", "O 0.377 -3.069 1.146", "O -1.056 -2.216 -2.348", "H -0.314 -2.448 0.755", "H -1.032 0.838 -1.450", "H 0.533 0.132 1.805", "H -0.781 -0.259 2.919", "H 0.502 2.324 3.820", "H -0.110 3.127 1.649", "H -1.811 2.559 3.244", "H 2.298 -0.770 -1.966", "H 2.794 -1.180 -0.298", "H 2.370 1.625 0.848", "H 1.702 2.177 -1.395", "H 3.975 1.557 -0.935", "H -3.881 0.145 0.626", "H -0.720 -0.640 -2.925", "H 0.373 0.427 -3.234", "H 1.100 -0.740 -0.646", "H 1.222 -2.698 0.857", "H -1.250 -1.939 -1.383", "H -1.892 -2.563 -2.691"]}, "run_times": ["search by a learned potential (OrbMol-v2) plus a model of solvation (30 atoms): 881 s on 32 vCPUs (AMD EPYC).", "convergence of saddles, with the descents to their ends, by B3LYP-D4 in C-PCM water, in PySCF, 6 runs (30 atoms): 88 to 883 s each on 8 vCPUs (AMD EPYC, Intel Xeon).", "relaxation of the lowest candidates by B3LYP-D4 in C-PCM water, in PySCF, 4 runs (19 to 30 atoms): 153 to 605 s each on 8 vCPUs (AMD EPYC).", "vibrations by B3LYP-D4 in C-PCM water, in PySCF, 5 runs (30 atoms): 524 to 705 s each on 32 vCPUs (AMD EPYC).", "search by a learned potential (OrbMol-v2) plus a model of solvation, 3 runs (11 to 19 atoms): 36 to 298 s each on 16 vCPUs (AMD EPYC).", "vibrations by B3LYP-D4 in C-PCM water, in PySCF (19 atoms): 228 s on 16 vCPUs (AMD EPYC).", "relaxation of the lowest candidates by B3LYP-D4 in C-PCM water, in PySCF, 4 runs (3 to 14 atoms): 17 to 429 s each on 4 vCPUs (AMD EPYC, Intel Xeon).", "vibrations by B3LYP-D4 in C-PCM water, in PySCF, 4 runs (3 to 14 atoms): 7 to 440 s each on 4 vCPUs (AMD EPYC, Intel Xeon).", "search by a learned potential (OrbMol-v2) plus a model of solvation, 2 runs (3 to 8 atoms): 10 to 21 s each on 4 vCPUs (AMD EPYC, Intel Xeon).", "def2-TZVPD single points in PySCF, in four functionals in SMD water, and in ωB97M-V also in C-PCM and a vacuum, 10 runs (3 to 30 atoms): 18 to 1,172 s each on 4 vCPUs (AMD EPYC, Intel Xeon)."]}